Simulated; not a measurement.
{"formula": "Sc3CoRu2Ga3", "space_group": "P-62m", "property": "magnetic moments under pressure", "method": {"name": "r²SCAN, from cells of slightly less and more volume with the shape and atoms relaxed, at 0 K", "program": "dft", "known_error": "In our tests of r²SCAN on three strongly magnetic metals, the net moment's fall with pressure was within 12% of the measured one in two of them, but three times too small in YFe₂, and in 29 crystals whose d ln m/d ln V was 1 or more, another meta-GGA found no magnetic order in half, and typically differed by a factor of two in the rest."}, "notes": ["The remaining notes are on the crystal's structure and ground state.", "r²SCAN puts the magnetic metals Cr, Fe and Co too low in energy beside many of their compounds, so one that has been made can seem unstable, most of all where that element is among its competing phases.", "r²SCAN can give a metal moments that are too large, or that the real one lacks, and can choose the wrong order."], "caution": "The crystal's structure or ground state is in some doubt; see the notes after the results.", "values": {"log_moment_slope_with_log_volume": 3.16, "hydrostatic_bulk_modulus_GPa": 129}, "structure": {"cell": {"a": 7.073, "c": 3.336}, "sites": [["Sc", "3f", 0.3933, 0, 0], ["Co", "1a", 0, 0, 0], ["Ru", "2d", "1/3", "2/3", 0.5], ["Ga", "3g", 0.7386, 0, 0.5]], "relaxed_in": "r²SCAN", "starting_structure": "a calculated one from the Alexandria database"}, "ground_state": {"method": "r²SCAN", "program": "dft", "energy_above_hull_meV_per_atom": 84, "magnetic_order": "ferromagnetic", "kind_of_order_is_decided_in_this_method": false}, "notes_on_the_results": {"notes": ["With 2% less and more volume (steps of 0.02 in ln V), and the shape and atoms relaxed, in the same magnetic order, the pressure changes by +2.70 and −2.48 GPa, which is a bulk modulus of 129 GPa. Each 1% of volume changes a by 0.26% and c by 0.48%.", "The integral of the spin density's size, which is 0.14 μB per atom, changes by −6.09% when squeezed and by +6.54% when stretched, so d ln m/d ln V is 3.16. The net moment changes by −0.010 and +0.008 μB per formula unit.", "The remaining notes are on the crystal's structure and ground state.", "The magnetic order is undecided, since the lowest states are too close to rank with confidence."]}, "run_times": {"this_property": ["r²SCAN relaxation in a fixed cell, 5 runs (9 atoms, 735 k-points, spin-polarised): from 12 s (2 steps) to 52 s (4 steps) on 16 vCPUs, summing to 2.3 min."]}}